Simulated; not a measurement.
{"formula": "LiCu2P2", "space_group": "I4/mmm", "property": "plasma frequency and Fermi velocity", "method": {"name": "r²SCAN", "program": "The DFT code and BoltzTraP2 26.3.1", "known_error": "In our tests on 28 metals, its plasma frequencies missed the measured ones by 13% in the median and were mostly too high, most of all in the magnets Fe and FeSn, at 1.7 and 2.6 times the measured."}, "notes": ["BoltzTraP2 interpolated the bands from 264 irreducible k-points. The sums over the Fermi surface are at 300 K, without spin–orbit coupling. The plasma frequency is Drude's, unscreened. All electrons are taken to have one mean free path λ, which isn't calculated. Correlations that make electrons heavier are left out."], "structure": {"cell": {"a": 3.859, "c": 9.491}, "sites": [["Li", "2a", 0, 0, 0], ["Cu", "4d", 0, 0.5, 0.25], ["P", "4e", 0, 0, 0.3871]], "relaxed_in": "r²SCAN", "starting_structure": "a measured one from the Crystallography Open Database"}, "values": {"plasma_frequency_eV": 4.88, "rms_fermi_velocity_1e5_m_per_s": 8.35, "resistivity_times_mean_free_path_1e-16_ohm_m2": 17.3, "lowest_plasma_frequency_eV": 4.83, "highest_plasma_frequency_eV": 4.98, "resistivity_times_mean_free_path_along_best_axis_1e-16_ohm_m2": 16.8, "resistivity_times_mean_free_path_along_worst_axis_1e-16_ohm_m2": 17.5}, "ground_state": {"method": "r²SCAN", "program": "dft", "energy_above_hull_meV_per_atom": 0, "magnetic_order": "none"}, "notes_on_the_results": {"notes": ["The plasma frequency is 4.83 eV in the ab plane and 4.98 along c, with a root mean square of 4.88. On their own k-mesh, these sums have 0.18 states per eV and atom at the Fermi level.", "The resistivity times λ is 17.5 × 10⁻¹⁶ Ω m² in the ab plane and 16.8 along c, with a harmonic mean of 17.3."]}, "run_times": {"this_property": ["r²SCAN single point with band energies, 3 runs (5 atoms, 600 k-points): from 9 s (bands at 108 k-points) to 13 s (bands at 320 k-points) on 4 vCPUs (AMD EPYC), summing to 35 s.", "BoltzTraP2, band interpolation and Boltzmann transport, 2 runs (5 atoms, 2 bands): 7 s (108 irreducible k-points) and 8 s (264 irreducible k-points) on 4 vCPUs (AMD EPYC).", "Together these used 3.3 vCPU-minutes."]}}